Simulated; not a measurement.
{"formula": "LaMgNi2Ge2", "space_group": "P-3m1", "property": "orbital make-up of the electronic states", "method": {"name": "r²SCAN, with Löwdin's projections of the states", "program": "our DFT code", "known_error": "In our tests on 61 crystals, our DFT code and VASP agreed within 0.05 eV on a centre and 1 point on a share nine times in ten, but another choice of orbitals often changes a share by 10 to 60% of itself, and typically moves a centre by 0.1 eV, or by 0.3 for an early metal's d and 0.7 for a metal's p."}, "notes": ["Our DFT code projects the states on free atoms' orbitals, made orthogonal by Löwdin's method, and our own script averages over energy, so counts and shares are approximate.", "A shell's centre is the mean energy of the middle 80% of its filled states, over all its element's atoms, and its marks are the means around their 10% and 90% points. Its count includes its share of the bonds, so a formally empty shell has one too.", "Energies are from the Fermi level, and states are counted down to −12 eV, or −17 for La 5d, Ge 4s and Ge 4p. A shell may have gaps between its marks, so its centre is a mean and needn't be a level. Weight in a distant band can pull a mark far out, and the centre too.", "Densities of states are of both spins, and are converged to about 5%, except beside narrow peaks and in dips. Those at the Fermi level are averaged over about 0.1 eV, so beside a steep edge they take in its tail.", "The rest of the states lies in shells that aren't named, such as most elements' outer s, or in no orbital, as between the atoms. Most metals' empty p shells aren't projected on, so their neighbours' counts and shares take in part of that weight.", "The d shell of La is wide enough to take in part of the neighbours' states, so its weight in the filled states and at the Fermi level can be too high.", "The f shell of La is empty in the free atom, so its count is mixed in from other states, and its weight in the filled states and at the Fermi level depends much on the projection."], "values": {"filled_shells": {"La 5d": {"electrons_per_atom": 2.2, "centre_eV": -2.27, "lower_mark_eV": -7.3, "upper_mark_eV": -0.3}, "La 4f": {"electrons_per_atom": 0.2, "centre_eV": -1.59, "lower_mark_eV": -4.7, "upper_mark_eV": -0.2}, "Ni 3d": {"electrons_per_atom": 8.9, "centre_eV": -1.95, "lower_mark_eV": -3.3, "upper_mark_eV": -0.9}, "Ge 4s": {"electrons_per_atom": 1.5, "centre_eV": -8.94, "lower_mark_eV": -10.3, "upper_mark_eV": -5.2}, "Ge 4p": {"electrons_per_atom": 3.3, "centre_eV": -3.08, "lower_mark_eV": -5.1, "upper_mark_eV": -0.7}}, "states_at_the_fermi_level_per_eV_per_atom": 0.63, "mean_states_per_eV_per_atom_in_ranges_from_the_fermi_level": {"−1.5 to 0 eV": 0.76, "−0.3 to 0 eV": 0.59, "0 to 0.3 eV": 0.62, "0 to 1.5 eV": 0.38}, "shares_at_the_fermi_level_percent": {"Ni 3d": 38, "Ge 4p": 28, "La 5d": 23, "La 4f": 2, "Ge 4s": 1, "the rest": 7}, "states_at_the_fermi_level_per_eV_per_atom_of_its_element": {"La 5d": 0.88, "La 4f": 0.094, "Ni 3d": 0.72, "Ge 4s": 0.023, "Ge 4p": 0.54}}, "structure": {"cell": {"a": 4.169, "c": 7.038}, "sites": [["La", "1a", 0, 0, 0], ["Mg", "1b", 0, 0, 0.5], ["Ni", "2d", "1/3", "2/3", 0.3556], ["Ge", "2d", "1/3", "2/3", 0.7099]], "relaxed_in": "r²SCAN", "starting_structure": "a calculated one from the Alexandria database"}, "ground_state": {"method": "r²SCAN", "program": "our DFT code", "energy_above_hull_meV_per_atom": 15, "magnetic_order": "none"}, "notes_on_the_results": {"notes": ["Within 1.5 eV of the Fermi level the density of states, per eV and atom and averaged over about 0.1 eV, is highest (2.42) at the lower end of that range. Within 1.5 eV of the Fermi level it is lowest (0.19) at +1.15 eV."]}, "run_times": {"this_property": ["Our DFT code, r²SCAN single point with density of states (6 atoms, 500 k-points, 3,240-point k-mesh for the density of states): 11 s on 16 vCPUs (AMD EPYC)."]}}